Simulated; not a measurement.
{"material": "amorphous Sb₄₇Te₅₃", "family": "selector and phase-change alloys", "design": {"base": "Te", "second": "Sb", "second_percent": 47, "third": null, "third_percent": 0, "fourth": null, "fourth_percent": 0}, "nominal_atomic_percent": {"Sb": 47.0, "Te": 53.0}, "method": "A learned potential (a NEP) cooled 6 melts of about 100 atoms (starting temperature 1200 K) at 2.1 to 6.3 K/ps, under 0.3 GPa, and another, PET-MAD, annealed them. r²SCAN+rVV10 then relaxed each glass's atoms and volume at 0 K. The melts were cooled under a load, which was chosen to bring six trial glasses near their measured densities. So fast a quench leaves more disorder than a real glass has, and the composition may really crystallise or unmix. The cells were relaxed in r²SCAN+rVV10 at one k-point, without spin, first by VASP and then more tightly by our DFT code, which moved a cell's atoms by up to 0.65 Å. The density, the neighbours, the spectrum and HSE06's levels are our DFT code's, of the cells as it left them. The moduli, the formation energy and any dielectric constant are VASP's, of the cells as VASP had left them. A cell counts as relaxed if no force is over 0.15 eV/Å. A learned potential proposes how the ions follow a strain or a field, and directions in which it slides are pinned. That can leave one cell's modulus a fifth too high. The moduli are Voigt's averages, an upper bound. Neighbours are counted within 0.4 Å of the sum of their covalent radii but not across four-membered rings, and their means are over the atoms. The mean bond length averages each kind of bond's median. The formation energy is from the elements' crystals and molecules, whose runs had their own cutoff and k-meshes, with no correction. The electrons' responses are plain r²SCAN's. The spectrum is our DFT code's, of independent electrons on a 2×2×2 mesh, with the empty bands raised by HSE06's shift. Tauc's line is fitted where α is 100,000 to 400,000 per cm. The index is at 1550 nm, from that spectrum alone. The index leaves out the defects' absorption, below the Tauc gap or under 0.25 eV in r²SCAN. A nearly gapless cell's index can be a fifth from the others'. The gap between a cell's HSE06 levels is left out where its gap at Γ in r²SCAN+rVV10 is under 0.25 eV, as such a cell may have a lower state with spin. In plain r²SCAN the mean gap of the cells whose HSE06 gaps are given is 0.55 eV at Γ, but 0.34 eV on the spectrum's mesh, so a gap at Γ can overstate a cell's band gap.", "check_against_measurements": {"summary": "Against measurements on chalcogenide films and glasses, this method's mean error, and its root-mean-square error in a change, were: density 3% low and 4% (32 cases, and 1 with no value); Young's modulus 14% low and 20% (32 cases); index 7% high and 11% (18 cases); dielectric constant κ 4% high and 24% (8 cases, and 2 with no value); Tauc gap 22% low and 29% (27 cases). Over amorphous materials of all sorts, they were 1% high and 2% for 50 bond lengths, and 1% high and 13% for 53 coordination numbers. Between like materials the Tauc gap did no better than predicting no change. There were too few cases to judge dielectric constant κ. No formation energy or thermal conductivity was compared. The check didn't have our DFT code's relaxation, spectra and levels, so the errors with those are untested.", "properties": {"density": {"bar": "met", "least_change_taken_as_resolved": "10%"}, "Young's modulus": {"bar": "missed, with an error in a change of 20%, against a bar of 13% and 44% for predicting no change", "least_change_taken_as_resolved": "22%"}, "refractive index": {"bar": "missed, with an error in a change of 11%, against a bar of 3.5% and 22% for predicting no change", "least_change_taken_as_resolved": "13%"}, "mean bond length": {"bar": "missed, with an error in a change of 2.7% among films, against a bar of 2% and 22% for predicting no change", "least_change_taken_as_resolved": "4%"}, "mean coordination number": {"bar": "missed, with an error in a change of 13% (15% among films), against a bar of 10% and 69% for predicting no change", "least_change_taken_as_resolved": "17%"}}, "failed": {"Tauc gap, between like materials": "an error in a change of 29%, against a bar of 9% and 24% for predicting no change"}}, "density_g_per_cm3": {"mean": 5.899, "standard_error": 0.023, "cells": 6}, "youngs_modulus_gpa": null, "refractive_index": {"mean": 5.04, "standard_error": 0.054, "cells": 6}, "tauc_gap_ev": {"mean": 0.592, "standard_error": 0.037, "cells": 6}, "mean_coordination": {"mean": 2.647, "standard_error": 0.015, "cells": 6}, "mean_bond_length_angstrom": {"mean": 2.879, "standard_error": 0.002, "cells": 6}, "formation_energy_ev_per_atom": {"mean": 0.021, "standard_error": 0.003, "cells": 6}, "reuss_lower_bound_on_youngs_modulus_gpa": null, "neighbours": {"Sb": {"Sb": {"number": 0.894, "median_distance_angstrom": 2.931}, "Te": {"number": 2.316, "median_distance_angstrom": 2.87}}, "Te": {"Sb": {"number": 2.053, "median_distance_angstrom": 2.87}, "Te": {"number": 0.094, "median_distance_angstrom": 2.811}}}, "spectrum": {"note": "Near and below the gap it includes the defect states that so fast a quench leaves. There one cell's transition can dominate, and so coarse a mesh can exaggerate it.", "photon_energy_ev": [0.1, 0.6, 1.1, 1.6, 2.1, 2.6, 3.1, 3.6], "epsilon_2": [0.0, 4.123, 10.844, 18.545, 23.37, 23.264, 19.774, 15.674]}, "each_cells_hse06_gap_between_levels_at_gamma_ev": [0.552, 0.885, 0.769, 0.677, null, 0.923], "hse06_shift_of_the_spectrum_ev": 0.237, "each_cells_refractive_index": [5.014, 5.078, 5.105, 5.16, 5.124, 4.805], "notes_on_the_results": {"why_null": "Values of youngs_modulus_gpa and reuss_lower_bound_on_youngs_modulus_gpa that aren't known to be sound are left out.", "remarks": ["6 of the 6 melts showed Bragg peaks at first, and ended amorphous only when cooled again, faster.", "Cell 1 gave no response to a field. As VASP had left it, its gap in r²SCAN is under 0.25 eV, which is too narrow for a finite field.", "Cell 2 gave no response to a field. As VASP had left it, its Born charges missed their sum rule by over 0.1 e an atom, as a stalled run's can, and it is left out.", "Cell 4 gave no response to a field. As VASP had left it, its gap in r²SCAN is under 0.25 eV on the spectrum's finer mesh, which is too narrow for a finite field, and its response is left out.", "HSE06's highest filled and lowest empty levels at Γ may be a defect's.", "HSE06's shift is how much further apart it puts the six levels on each side of the gap, on average, than r²SCAN does.", "Tauc's line is fitted to the cells' mean r²SCAN spectrum of independent electrons, raised by HSE06's shift, where α is 100,000 to 400,000 cm⁻¹.", "The cells that have a spectrum have a mean density of 5.899 g/cm³.", "These cells' mean spectrum absorbs at the index's wavelength (α is about 40,000 cm⁻¹), so that figure is the real part."]}, "run_times": ["melt and quench on a learned NEP in LAMMPS, and an anneal on PET-MAD-S 1.6, 6 runs (98 to 102 atoms): 1,184 to 1,367 s each on 4 vCPUs (AMD EPYC).", "r²SCAN+rVV10 relaxation in our DFT code, 6 runs (98 to 102 atoms): 75 to 186 s each on 8 vCPUs (AMD EPYC, Intel Xeon).", "r²SCAN optical spectrum and HSE06 levels in our DFT code, 6 runs (98 to 102 atoms): 126 to 412 s each on 16 vCPUs (AMD EPYC, Intel Xeon)."]}